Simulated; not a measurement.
{"formula": "BiScTe3", "space_group": "R3m", "property": "point defect", "of": {"defect": "Te vacancy", "site": ["Te", "3a", 0, 0, 0.8221]}, "method": {"name": "DD-RSH-CAM supercell at one k-point, with the atoms held where r²SCAN+rVV10 left them after a search in PBEsol, and corrected for its size", "program": "VASP 6.6.1, with our DFT code for the band gap and the permittivities, our DFT code for the step to the valence-band top, and pydefect 0.10.1 for the correction", "known_error": "Seven anion vacancies' levels were 0.2 eV from measured ones on average. Any check of this hybrid's levels against measurement, here or in the notes, used r²SCAN's step from the supercell's highest filled level to the valence-band top. None was repeated with the hybrid's own step, which is used here. That step is calculated in our DFT code, and is taken to be the same in VASP."}, "notes": ["The remaining notes are on the crystal's structure and ground state.", "Without spin–orbit coupling, the gap in r²SCAN+rVV10 of a compound of Pb, Bi or Po can be far wider than the real one, as it is in PbTe and Bi₂Te₃.", "With spin–orbit coupling a gap in r²SCAN+rVV10 is usually too narrow, so it needn't be nearer the real one than the gap without."], "caution": "Some of these results are doubtful; see the notes after them.", "values": {"host_band_gap_eV": 1.24, "stable_charges": [2, 1, 0], "further_charges_may_be_stable": true, "transition_levels": [{"charges": "+2/+1", "above_valence_band_eV": null, "below_conduction_band_eV": null}, {"charges": "+1/0", "above_valence_band_eV": null, "below_conduction_band_eV": null}]}, "structure": {"cell": {"a": 4.248, "c": 30.965}, "sites": [["Bi", "3a", 0, 0, 0], ["Sc", "3a", 0, 0, 0.2038], ["Te", "3a", 0, 0, 0.3895], ["Te", "3a", 0, 0, 0.5946], ["Te", "3a", 0, 0, 0.8221]], "relaxed_in": "r²SCAN+rVV10", "starting_structure": "a calculated one, made by putting other elements into a structure from the Materials Project or the Crystallography Open Database and relaxing it with the learned potential PET-OMat"}, "ground_state": {"method": "r²SCAN+rVV10", "program": "our DFT code", "energy_above_hull_meV_per_atom": 23, "magnetic_order": "none"}, "notes_on_the_results": {"notes": ["Charges from +2 to 0 were calculated, in a supercell of 50 atoms whose images lie 11.2 Å apart. There, at one mean-value k-point, away from Γ, VASP relaxed eight defect structures with PBEsol, and then, with r²SCAN+rVV10, the best at each charge that the defect held. A relaxation stops, often at its first step in the second functional, once it is predicted to gain under 4 meV more in the first or 8 meV in the second, and that gain is counted. One that runs out of steps may have up to 50 meV left. The size correction (after Kumagai and Oba) uses a static permittivity of 17 to 43 by axis. Of three sites it is on the one that is lowest at a charge of +2, by 0.02 and 0.30 eV in PBEsol. Its other charges were started only there, and on another site its levels may differ.", "VASP then ran DD-RSH-CAM on two of the defect's structures and on the perfect cell, with the atoms held. Those are the states that were stable in r²SCAN or might become so, and the hybrid hasn't tested any other charge. The valence-band top is the perfect cell's highest level, moved by DD-RSH-CAM's own step from its k-point to the true top, and the gap of 1.2 eV is DD-RSH-CAM's by our DFT code. Spin–orbit coupling is left out, and may narrow that gap by up to about 1 eV. The step from the perfect cell's highest filled level to the valence-band top is 0.48 eV, by two DD-RSH-CAM runs in our DFT code on r²SCAN+rVV10's structures: the perfect supercell at its one k-point, and the crystal's own cell on a k-mesh. Having only one k-point shifts that level, usually downwards through the exact exchange, and counting the step from it cancels that error. DD-RSH-CAM's share of exact exchange falls from 100% at short range to 7% at long range, which is the inverse of the crystal's electronic permittivity, and is half way between at 0.4 Å.", "A carrier is widely spread in the hybrid. In so small a cell its exchange with itself and the size correction then make its level too deep, so that isn't settled.", "As the Fermi level rises through the gap, the defect's charge seems to go from +2 to +1, then 0. (+1/0) isn't settled: at a charge of 0, a further electron may well be held like the one before it, but this method can't show by how much. It isn't known whether the defect can turn negative.", "At a charge of +2, its 3 nearest Sc (at first 2.87 Å away) move about 0.35 Å outwards. At a charge of +1, with one unpaired electron and 49% of the atoms' spin on three Sc and two Bi, its 3 nearest Sc (at first 2.87 Å away) move about 0.4 Å outwards.", "At a charge of +1 a carrier has a wide orbital, which in so small a cell gains up to 0.11 eV too much by exchange with itself, so it may be bound that much less.", "The study in r²SCAN has these doubts, which the hybrid hasn't tested. With the Fermi level at the conduction-band bottom, Bi on Te's site and a distant vacancy of Bi together cost 7.0 eV less, so there this vacancy may turn into such a pair. A separate search, for the crystal's doping limits, found this defect lower, with a formation energy at the valence-band top of 1.84 eV at a charge of −1, 2.22 eV at −2 and 2.18 eV at −3, though perhaps on another site. So a stable charge or a level may be missing or wrong here.", "Separate calculations, on this crystal or similar ones, suggest that, at a charge of 0, the vacancy may have a lower structure than this search found, in which an atom of another element has left its own site for the empty one. So the values that this is estimated to change most aren't given, and others may be off by some tenths of an eV. The other values and notes are for the structures that were found, which may persist behind a barrier that wasn't calculated."]}, "run_times": {"this_property": ["Our DFT code, r²SCAN DFPT permittivity and Born charges with their ground state (5 atoms, 169 k-points, further k-points of its own for the field's response): 39 s on 16 vCPUs (AMD EPYC).", "Our DFT code, RPA@r²SCAN dielectric matrix at one q-point with its ground state (5 atoms, 4 k-points, 673 empty bands, 150 eV screening cutoff): 11 s on 16 vCPUs (AMD EPYC).", "Our DFT code, DD-RSH-CAM single point (5 atoms, 100 k-points): 50 s on 16 vCPUs (AMD EPYC).", "Our DFT code, DD-RSH-CAM's screened stand-in single point with band energies (5 atoms, 100 k-points, bands at 3 k-points): 87 s on 16 vCPUs (AMD EPYC).", "Our DFT code, r²SCAN single point, 2 runs (5 atoms): 5 s (64 k-points) and 17 s (338 k-points) on 4 vCPUs (Intel Xeon).", "Our DFT code, r²SCAN single point with band energies, 5 runs (5 atoms): from 4 s (121 k-points, bands at 4 k-points) to 8 s (64 k-points, bands at 49 k-points) on 4 vCPUs, summing to 30 s.", "Our DFT code, HSE06 single point with band energies (5 atoms, 100 k-points, bands at 3 k-points): 93 s on 16 vCPUs (AMD EPYC).", "Our DFT code, r²SCAN DFPT Γ-point phonons, permittivity and Born charges with their ground state (5 atoms, 169 k-points, further k-points of its own for the field's response): 38 s on 16 vCPUs (AMD EPYC).", "pydefect, finite-size charge corrections, 8 runs: 2 to 3 s each on 4 vCPUs, summing to 17 s.", "Our DFT code, DD-RSH-CAM single point of the perfect supercell for the step to the valence-band top (50 atoms, 1 k-point): 38 s on 16 vCPUs (Intel Xeon).", "Our DFT code, DD-RSH-CAM single point with band edges for the step to the valence-band top (5 atoms, 147 k-points): 27 s on 16 vCPUs (Intel Xeon).", "Its runs, timed or not, include those on the perfect crystal, and the semilocal search for the defect's structures."]}}